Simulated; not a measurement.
{"formula": "LiMg4Os2H13", "space_group": "P6_3/mmc", "property": "point defect", "of": {"defect": "interstitial Os"}, "method": {"name": "r²SCAN supercell at one k-point, searched from several starting structures in PBEsol, corrected for its size, and set against HSE06's band edges", "program": "VASP 6.6.1, with our DFT code for the band edges and the permittivity, and pydefect 0.10.1 for the correction"}, "notes": ["Charges from +4 to −4 were calculated, in a supercell of 160 atoms whose images lie 9.4 Å apart. There, at one mean-value k-point, away from Γ, VASP relaxed 32 defect structures with PBEsol, and then, with r²SCAN, the best at each charge that the defect held. A relaxation stops, often at its first step in the second functional, once it is predicted to gain under 4 meV more in the first or 8 meV in the second, and that gain is counted. One that runs out of steps may have up to 50 meV left. The size correction (after Kumagai and Oba) uses a static permittivity of 8.5 to 18.9 by axis.", "The remaining notes are on the crystal's structure and ground state.", "The gap in r²SCAN is typically 20 to 30% too narrow, by our tests.", "With spin–orbit coupling a gap in r²SCAN is usually too narrow, so it needn't be nearer the real one than the gap without."], "values": {"host_band_gap_eV": 4.59, "stable_charges": [4, 3, 2, 0, -2, -4], "further_charges_may_be_stable": true, "transition_levels": [{"charges": "+4/+3", "above_valence_band_eV": null, "below_conduction_band_eV": null}, {"charges": "+3/+2", "above_valence_band_eV": 1.04, "below_conduction_band_eV": 3.55}, {"charges": "+2/0", "above_valence_band_eV": 2.49, "below_conduction_band_eV": 2.1}, {"charges": "0/-2", "above_valence_band_eV": 2.87, "below_conduction_band_eV": 1.72}, {"charges": "-2/-4", "above_valence_band_eV": 3.4, "below_conduction_band_eV": 1.19}], "formation_energy_with_fermi_level_at_valence_band_top_eV": {"+4": null, "+3": -2.54, "+2": -1.51, "+1": 1.24, "0": 3.48, "-1": 6.65, "-2": 9.22, "-3": 13.06, "-4": 16.03}, "formation_energy_with_fermi_level_in_mid_gap_eV": 3.08, "growth_for_these_energies": {"chemical_potentials_from_elements_at_0_K_eV": {"Os": -0.34}, "in_equilibrium_with": ["elemental Mg", "solid Li₄OsH₆ from the Materials Project", "solid Mg₂OsH₄ (structure by analogy)"]}, "unpaired_electrons": {"+4": null, "+3": 1, "+2": 0, "0": 0, "-2": 0, "-4": 0}, "capture_of_a_carrier": {"charge_before": 1, "captures": "electron", "zero_phonon_line_eV": 2.35, "relaxation_energy_eV": 1.78, "mean_phonon_energy_meV": 35, "huang_rhys_factor": null, "classical_barrier_to_nonradiative_capture_eV": 0.05, "emission_peak_if_radiative_eV": null, "emission_width_at_300_K_eV": null}}, "structure": {"cell": {"a": 4.696, "c": 18.359}, "sites": [["Li", "2c", "1/3", "2/3", 0.25], ["Mg", "4e", 0, 0, 0.1493], ["Mg", "4f", "1/3", "2/3", 0.5525], ["Os", "4f", "1/3", "2/3", 0.1046], ["H", "2b", 0, 0, 0.25], ["H", "12k", 0.1648, 0.3296, 0.0514], ["H", "12k", 0.4992, 0.9984, 0.1604]], "relaxed_in": "r²SCAN", "starting_structure": "a calculated one from the Materials Project"}, "ground_state": {"method": "r²SCAN", "program": "our DFT code", "energy_above_hull_meV_per_atom": 0, "magnetic_order": "none"}, "notes_on_the_results": {"notes": ["Aligned by the mean electrostatic potential, HSE06's valence-band top lies 0.60 eV below r²SCAN's, and its conduction-band bottom 0.28 eV above r²SCAN's, whose gap is 3.71 eV with the supercell's settings. These values leave out spin–orbit coupling, which narrows the ground state's gap by 0.13 eV. Unless it is said below, a deep level stays put while those edges move, so its depth changes by that edge's shift.", "The level (+2/0) takes more than one electron at once (negative U), and there the charge +1 lies 0.25 eV higher. The level (0/−2) takes more than one electron at once (negative U), and there the charge −1 lies 0.30 eV higher. The level (−2/−4) takes more than one electron at once (negative U), and there the charge −3 lies 0.44 eV higher.", "At a charge of +2, it has 5 H at 1.59 to 1.80 Å. At a charge of +3, with one unpaired electron and 52% of the atoms' spin on one Os, it has 5 H at 1.59 to 1.81 Å. At a charge of +4, it has 5 H at 1.60 to 1.83 Å, and 2 H atoms have moved 0.8 Å off their sites. At a charge of 0, it has 4 H at 1.61 to 1.79 Å, and one H atom has moved 1.8 Å off its site. At a charge of −2, it has 4 H at 1.64 to 1.74 Å, and 2 H atoms have moved 1.9 Å off their sites.", "By these energies the crystal can't form from H₂ at 1000 K and 1 bar (−0.71 eV for H), so the growth that needs the least of that gas is taken, whether or not it is the best. From its element at 0 K, whatever else that would form, it costs 0.34 eV less.", "At a charge of +1 the defect can capture an electron from the conduction-band bottom, which frees 2.35 eV. The atoms then move, by 18.0 amu^½ Å in mass-weighted distance, and give 1.78 eV to phonons, so the emission peaks at 0.57 eV. Of that relaxation, 0.21 eV is the correction for the cell's size, mostly for the ions' polarisation beyond it. The motion and its forces are only those within the cell. By the forces that set off that motion, the phonons' mean energy is 35 meV, and so the Huang–Rhys factor is 50. That makes the band 0.59 eV wide at half its height in the cold, and 0.77 eV at 300 K. The two states' parabolas cross 0.05 eV up, which is the classical barrier to capture without light. Any error in HSE06's gap passes into these energies. This capture is at the level (+1/0), 2.24 eV above the valence-band top and 2.35 eV below the conduction-band bottom. That isn't among the levels above, since the state at a charge of +1 misses being stable by 0.25 eV where it comes nearest. In that state, with one unpaired electron and 74% of the atoms' spin on one Os, it has 5 H at 1.70 to 1.80 Å. Stiff modes rule the phonons' mean energy, and far softer ones the atoms' motion, so that Huang–Rhys factor can't be trusted. This isn't the light of a transition within Os's own d or f shells, which wasn't calculated. By these energies so much of what the capture frees goes to phonons that it would hardly give light, so its peak and width are only for information. In our tests in GaN, this method's emission peaks were 0.15 to 0.9 eV too low.", "Where Os has a partly filled d or f shell, its levels are less sure, since r²SCAN misplaces such a shell. The spin isn't settled, since with two unpaired electrons the charge of +4 lies only about 0.08 eV higher than with none. At charges of −3 and −4, besides the usual starting structures, four of the structures began with this Os in the void that it takes at a charge of 0. In r²SCAN the best structure at −3 and −4 came from such a starting structure. Each new best structure was then relaxed at the charges beside its own too, and that led to the best at −2. At −2, −3 and −4, r²SCAN relaxed more than one structure, and the first was kept unless another lay over 0.05 eV lower, both with and without the size correction.", "With the Fermi level near enough to the valence-band top, or less than 0.58 eV below the conduction-band bottom, its energy may be below zero, and if so it would form until it had pushed the Fermi level back.", "By this method, the last hole at a charge of +4 is bound hardly more deeply, if at all, than one that traps itself in the perfect crystal, which gains 0.83 eV with its self-interaction avoided. So it may belong or pass to the host, and that charge may not be stable. The charge +3 is stable by only 0.08 eV, which is within this method's error, so it may not be stable at all. Its structure at a charge of −4 isn't described here, and may differ by bonds that are broken or made. No charge more positive than +4 was calculated, though it may reach one, so a level may be missing, and the formation energy too high. Each charge's spin was chosen at a k-point that splits degenerate levels, and in PBEsol unless another came close there, so a higher one may be the true one. Only its likeliest places were calculated, so a lower one may have been missed. Only the nearest neighbours are listed, so longer bonds may be left out. In such a compound of Os, HSE06's gap may be too wide as well as too narrow, and the levels' depths err with it. The edges' error also passes into the formation energies of charged states, and of those with a shallow or localised carrier.", "At one or more charges, the potentials at the distant atoms, on which the correction for the supercell's size is aligned, disagree among themselves. So that correction is unusually uncertain there, and the values that it's likeliest to spoil aren't given."], "on_the_method": {"known_error": "This sort of defect wasn't checked systematically, but donors' levels deeper than 0.1 eV were 0.4 eV from measured ones on average, and anion vacancies' 0.6 eV; formation energies were 0.5 eV off for Schottky and Frenkel pairs, nearly all in halides, and a like calculation of neutral oxygen vacancies was 0.8 eV off."}}, "run_times": {"this_property": ["Our DFT code, HSE06 single point with band energies (40 atoms, 16 k-points, bands at 1 k-point): 35 s on 16 vCPUs (AMD EPYC).", "Our DFT code, r²SCAN single point with band energies (40 atoms, 72 k-points, bands at 4 k-points): 14 s on 4 vCPUs (AMD EPYC).", "Our DFT code, r²SCAN DFPT Γ-point phonons, permittivity and Born charges with their ground state (40 atoms, 50 k-points, further k-points of its own for the field's response): 68 s on 16 vCPUs (AMD EPYC).", "pydefect, finite-size charge corrections, 43 runs: 2 to 6 s each on 4 vCPUs, summing to 2.3 min.", "Its runs, timed or not, include those on the perfect crystal, and any on an element, but not those behind its hull of competing phases."]}}